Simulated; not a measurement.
{"formula": "YVO4", "space_group": "I4_1/amd", "property": "point defect", "of": {"defect": "N on O's site"}, "method": {"name": "r²SCAN supercell at one k-point, searched from several starting structures in PBEsol, relaxed in VASP, given its energies by single points in our DFT code, corrected for its size, and set against HSE06's band edges, with VASP's changes of energy in a larger supercell of 96 atoms", "program": "VASP 6.6.1 for the supercells' structures, with our DFT code for their energies, our DFT code for the band edges and the permittivity, and pydefect 0.10.1 for the correction", "known_error": "Twenty-four acceptors' levels were 0.26 eV from measured ones on average, and mostly too deep; formation energies were 0.5 eV off for Schottky and Frenkel pairs, nearly all in halides, and a like calculation of neutral oxygen vacancies was 0.8 eV off; those tests had no larger supercell, with which 21 acceptors' error fell from 0.22 to 0.16 eV. All those tests but the oxygen vacancies' had VASP's energies for the supercells, and not our DFT code's. The cells weren't relaxed again in our DFT code, which would usually change the energies only slightly. A capture's relaxation and emission peak are more sensitive to that."}, "notes": ["Charges from +3 to −1 were calculated, in a supercell of 48 atoms whose images lie 9.5 Å apart. There, at one mean-value k-point, away from Γ, VASP relaxed 29 defect structures with PBEsol, and then, with r²SCAN, the best at each charge that the defect held. A relaxation stops, often at its first step in the second functional, once it is predicted to gain under 4 meV more in the first or 8 meV in the second, and that gain is counted. One that runs out of steps may have up to 50 meV left. The size correction (after Kumagai and Oba) uses a static permittivity of 9.3 to 14.9 by axis.", "The remaining notes are on the crystal's structure and ground state.", "In our tests on thirteen oxides of pentavalent V, the gap in r²SCAN was from 13% narrower than the measured one to 30% wider, and more often wider."], "caution": "The crystal's structure or ground state is in some doubt; see the notes after the results.", "structure": {"origin_choice": 2, "cell": {"a": 7.129, "c": 6.284}, "sites": [["Y", "4a", 0, 0.75, 0.125], ["V", "4b", 0, 0.25, 0.375], ["O", "16h", 0, 0.066, 0.2014]], "relaxed_in": "r²SCAN", "starting_structure": "a measured one from the Crystallography Open Database"}, "values": {"host_band_gap_eV": 4.49, "stable_charges": [3, 2, 0, -1], "further_charges_may_be_stable": true, "transition_levels": [{"charges": "+3/+2", "above_valence_band_eV": 0.81, "below_conduction_band_eV": 3.68}, {"charges": "+2/0", "above_valence_band_eV": 1.76, "below_conduction_band_eV": 2.73}, {"charges": "0/-1", "above_valence_band_eV": 2.27, "below_conduction_band_eV": 2.22}], "formation_energy_with_fermi_level_at_valence_band_top_eV": {"+3": -1.32, "+2": -0.51, "+1": 1.35, "0": 3.02, "-1": 5.28}, "formation_energy_with_fermi_level_in_mid_gap_eV": 3.02, "growth_for_these_energies": {"favours_the_defect": "most", "chemical_potentials_from_elements_at_0_K_eV": {"N": -1.03, "O": -3.26}, "in_equilibrium_with": ["N₂ gas at 1000 K and 1 bar", "solid YVO₃"]}, "unpaired_electrons": {"+3": 0, "+2": 1, "0": 1, "-1": 0}, "capture_of_a_carrier": {"charge_before": -1, "captures": "hole", "zero_phonon_line_eV": 2.27, "relaxation_energy_eV": 0.88, "mean_phonon_energy_meV": 74, "huang_rhys_factor": 11.8, "classical_barrier_to_nonradiative_capture_eV": 0.55, "emission_peak_if_radiative_eV": 1.39, "emission_width_at_300_K_eV": 0.64}}, "ground_state": {"method": "r²SCAN", "program": "our DFT code", "energy_above_hull_meV_per_atom": 0, "magnetic_order": "none"}, "notes_on_the_results": {"notes": ["Aligned by the mean electrostatic potential, HSE06's valence-band top lies 0.69 eV below r²SCAN's, and its conduction-band bottom 0.50 eV above r²SCAN's, whose gap is 3.30 eV with the supercell's settings. Unless it is said below, a deep level stays put while those edges move, so its depth changes by that edge's shift.", "The formation energies and levels are from single points in our DFT code with r²SCAN, at the same k-point, on the structures that VASP relaxed: the perfect cell's and the defect's at charges of +3, +2, +1, 0 and −1. The elements' energies are our DFT code's too, as the chemical potentials are. The structures, the spins, the orbitals that decide which states count, the changes in the larger supercell and the relaxation that follows a capture are VASP's. So are r²SCAN's own gap and band edges above.", "With r²SCAN, VASP also relaxed the states that are stable or nearly so in a larger supercell, of 96 atoms whose images lie 11.9 Å apart, and corrected them likewise. That changed their energies by −0.70 eV at +3, −0.44 eV at +2, −0.12 eV at +1, 0.00 eV at 0 and −0.05 eV at −1. The results include those changes, while the structures, the relaxation that follows a capture and any other state's energy are the first cell's. Counting from the valence-band top, the first cell alone gave (+3/+2) at 0.55 eV; (+2/0) at 1.54 eV; (0/−1) at 2.32 eV. A still larger cell might move (+3/+2) and (+2/0) by up to as much again, either way.", "The level (+2/0) takes more than one electron at once, but there the charge +1 lies 0.10 eV higher, so near that a negative U isn't shown.", "At a charge of −1, it has 1 V at 1.68 Å and 2 Y at 2.29 to 2.41 Å, where O had 1 V at 1.71 Å and 2 Y at 2.30 to 2.43 Å. At a charge of 0, with one unpaired electron and 65% of the atoms' spin on one N, it has 1 V at 1.76 Å and 2 Y at 2.36 to 2.51 Å, where O had 1 V at 1.71 Å and 2 Y at 2.30 to 2.43 Å. At a charge of +2, with one unpaired electron and 56% of the atoms' spin on one N, it has 1 O at 1.32 Å, where O had 1 V at 1.71 Å and 2 Y at 2.30 to 2.43 Å (of which 2 Y are now 2.77 to 3.20 Å away and 1 V is now 1.91 Å away), and lies 1.1 Å off the site, and one O atom has moved 1.0 Å towards the defect's site. At a charge of +3, it has 1 O at 1.23 Å, where O had 1 V at 1.71 Å and 2 Y at 2.30 to 2.43 Å (of which 2 Y are now 3.02 to 3.14 Å away and 1 V is now 1.96 Å away), and lies 1.2 Å off the site, and one V atom has moved 1.0 Å away from the defect's site.", "At a charge of +1 it or the atoms near it can rearrange, but the best such structure that was found misses being stable by 0.10 eV where it comes nearest: it has 1 O at 1.44 Å, 1 V at 1.84 Å and 2 Y at 2.48 Å, where O had 1 V at 1.71 Å and 2 Y at 2.30 to 2.43 Å, and lies 0.7 Å off the site, and one O atom has moved 1.1 Å towards the defect's site.", "At a charge of −1 the defect can capture a hole from the valence-band top, which frees 2.27 eV. The atoms then move, by 1.6 amu^½ Å in mass-weighted distance, and give 0.88 eV to phonons, so the emission peaks at 1.39 eV. Of that relaxation, 0.36 eV is the correction for the cell's size, mostly for the ions' polarisation beyond it. The motion and its forces are only those within the cell. By the forces that set off that motion, the phonons' mean energy is 74 meV, and so the Huang–Rhys factor is 12. That makes the band 0.60 eV wide at half its height in the cold, and 0.64 eV at 300 K. The two states' parabolas cross 0.55 eV up, which is the classical barrier to capture without light. Any error in HSE06's gap passes into these energies. Stiff modes rule the phonons' mean energy, so the Huang–Rhys factor is a lower bound. In our tests in GaN, this method's emission peaks were 0.15 to 0.9 eV too low.", "N₂ and O₂ are taken as no richer than at 1000 K and 1 bar, and all else is at 0 K. With the Fermi level less than 0.44 eV above the valence-band top its energy is below zero, so it would form until it had pushed the Fermi level back.", "The size correction reaches 1.9 eV in the first supercell, so the energy at a charge of +3 is less sure. Only the nearest neighbours are listed, so longer bonds may be left out. In such a compound of V, HSE06's gap may be too wide as well as too narrow, and the levels' depths err with it. The edges' error also passes into the formation energies of charged states, and of those with a shallow or localised carrier.", "The remaining notes are on the crystal's structure and ground state.", "Only estimates put some other structures of this formula higher, so one may still be lower. They rest on stored DFT results in our DFT code's r²SCAN and our DFT code's r²SCAN+rVV10, shifted by a fit to the scale of our DFT code's r²SCAN. Only the shift depends on structures that a learned potential relaxed."]}, "run_times": {"this_property": ["Our DFT code, r²SCAN single point, 7 runs: from 3 s (12 atoms, 4×4×4 k-mesh) to 25 s (48 atoms, 1 k-point, charged cell) on 4 vCPUs (Intel Xeon), summing to 1.8 min.", "Our DFT code, HSE06 single point with band energies (12 atoms, 32 k-points, bands at 1 k-point): 10 s on 16 vCPUs (AMD EPYC 9R45).", "Our DFT code, r²SCAN single point with band energies (12 atoms, 5×5×5 k-mesh, bands at 4 k-points): 7 s on 4 vCPUs (Intel Xeon 6975P-C).", "Our DFT code, r²SCAN DFPT Γ-point phonons, permittivity and Born charges with their ground state (12 atoms, 4×4×4 k-mesh, further k-points of its own for the field's response): 44 s on 4 vCPUs (Intel Xeon).", "pydefect, finite-size charge corrections, 34 runs: 2 to 4 s each on 4 vCPUs, summing to 98 s.", "Its runs, timed or not, include those on the perfect crystal, and any on an element, but not those behind its hull of competing phases."]}}